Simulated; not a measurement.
{"formula": "Sr4RhBr3", "space_group": "P2/c", "property": "band gap", "method": {"name": "HSE06, without phonons or spin–orbit coupling", "program": "dft", "known_error": "In our tests HSE06 closed several narrow gaps, of up to 0.3 eV, and an optical one of 0.75 eV. A zero can also be false where the real crystal has a lower symmetry."}, "notes": ["The calculation keeps the crystal's symmetry, so it could miss a gap that needs orbitals or charges to order, or atoms to pair."], "structure": {"cell": {"a": 7.943, "b": 9.281, "c": 7.577, "beta": 108.62}, "sites": [["Sr", "4g", 0.2164, 0.1008, 0.4924], ["Sr", "4g", 0.2232, 0.3383, 0.9628], ["Rh", "2e", 0, 0.8818, 0.25], ["Br", "2e", 0, 0.3967, 0.25], ["Br", "2f", 0.5, 0.1472, 0.25], ["Br", "2f", 0.5, 0.5787, 0.25]], "relaxed_in": "r²SCAN+rVV10", "starting_structure": "a guess, made by putting other elements into a known structure and scaling its cell"}, "values": {"band_gap_eV": 0.0}, "ground_state": {"method": "r²SCAN+rVV10", "program": "dft", "energy_above_hull_meV_per_atom": 50, "band_gap_eV": 0.0, "magnetic_order": "none"}, "notes_on_the_results": {"notes": ["The valence and conduction bands overlap, by at least 0.07 eV."]}, "run_times": {"this_property": ["HSE06 single point with band energies (16 atoms, 36 k-points, bands at 11 k-points): 43 s on 32 vCPUs (Intel Xeon).", "HSE06 single point (16 atoms, 36 k-points): 26 s on 32 vCPUs (Intel Xeon).", "Together these used 37 vCPU-minutes."]}}